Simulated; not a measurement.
{"formula": "Nd2Si2O7", "space_group": "P2_1/c", "property": "relaxed structure and formation energy", "method": {"name": "r²SCAN", "program": "our DFT code", "known_error": "On compounds of trivalent lanthanides with 4f in the core in our tests, it missed measured volumes by 1.5% and five formation enthalpies by 0.1 eV per atom on average. Its competing phases and elements may have used any of our builds. Put on one zero, their energies agreed within 0.13 meV per atom in nine of ten, but about one magnetic run in fifty ended in another state."}, "notes": ["A learned potential took the relaxation's first steps, and DFT finished it. No distortion of lower symmetry was looked for, except any that an order of spins or orbitals brings, so the crystal may be unstable against one.", "The hull is built from a list of measured and predicted phases of these elements, in the same method. Most of those were relaxed by a learned potential and then loosely by DFT, which in a few left the potential's cell as it was.", "A label such as Nd1 counts that element's sites, in the structure's order.", "The measured crystal that matches it was made under high pressure, and may be only metastable at normal pressure.", "The formation energy is relative to double hcp Nd, diamond Si and O₂ molecules.", "The relaxed crystal is itself among the listed phases, one from the Materials Project.", "Nd is calculated as trivalent, with its 4f electrons held in the core, so their moment and levels are left out. Its PAW file is pslibrary's, regenerated with an added f projector that was set by agreement with VASP.", "Holding 4f in the core leaves false steps in formation energy from one lanthanide to the next. In our tests against measurement, and relative to La₂O₃, the sesquioxides in plain r²SCAN are bound too weakly by 0.4 eV for each Pr, 0.25 for Nd and 0.1 for Sm, and too strongly by up to 0.1 for Tb to Er and 0.2 for Tm. Gd's and Lu's, with 4f in the valence, are 0.15 and 0.2 too weak on that scale. The steps are smaller in alloys. The energy above the hull mostly cancels these steps. A frozen 4f shell overstates the lanthanides' contraction. In our r²SCAN tests against measured cells, insulators' volumes were typically 2% too large with Pr or Nd and 1 to 2% too small with Dy to Tm, against 0.5% too large with Y, La or Lu.", "The gap in r²SCAN is usually too narrow, but the 4f levels that are left out, above all Pr's and Tb's, can really lie inside a wide gap, and make the real one narrower still."], "structure": {"cell": {"a": 6.681, "b": 6.738, "c": 12.8, "beta": 108.46}, "sites": [["Nd", "4e", 0.0306, 0.1061, 0.3606], ["Nd", "4e", 0.3613, 0.1854, 0.1576], ["Si", "4e", 0.2055, 0.5745, 0.393], ["Si", "4e", 0.3948, 0.6743, 0.0852], ["O", "4e", 0.0022, 0.7178, 0.3358], ["O", "4e", 0.1619, 0.1071, 0.9634], ["O", "4e", 0.2231, 0.007, 0.5494], ["O", "4e", 0.2892, 0.504, 0.2928], ["O", "4e", 0.3034, 0.6738, 0.657], ["O", "4e", 0.3811, 0.0828, 0.3438], ["O", "4e", 0.4011, 0.7139, 0.4711]], "relaxed_in": "r²SCAN", "before_relaxation": {"source": "a measured one from the Crystallography Open Database", "space_group": "P2_1/c", "cell": {"a": 6.666, "b": 6.723, "c": 12.781, "beta": 108.51}, "sites": [["Nd", "4e", 0.032, 0.1052, 0.3609], ["Nd", "4e", 0.361, 0.185, 0.1576], ["Si", "4e", 0.2054, 0.5745, 0.3931], ["Si", "4e", 0.3953, 0.6742, 0.0854], ["O", "4e", 0.0012, 0.7163, 0.3362], ["O", "4e", 0.1615, 0.109, 0.9634], ["O", "4e", 0.2224, 0.007, 0.5492], ["O", "4e", 0.2885, 0.5041, 0.2925], ["O", "4e", 0.3046, 0.6736, 0.6581], ["O", "4e", 0.3812, 0.0824, 0.3437], ["O", "4e", 0.3992, 0.7135, 0.4711]]}}, "values": {"formation_energy_eV_per_atom": -3.446, "energy_above_hull_meV_per_atom": 0, "band_gap_eV": 5.23, "gap_is_direct": true, "least_direct_gap_eV": 5.23, "density_g_per_cm3": 5.55, "volume_Å3_per_atom": 12.42, "magnetic_order_without_4f_moments": "none", "dimensions_of_bonding": 3, "is_polar": false, "nearest_neighbours_Å": {"Si–O": 1.6, "Nd–O": 2.35}, "neighbours": {"Nd1": "8 O at 2.35 to 2.64 Å [1 more O at 3.45 Å]", "Nd2": "10 O at 2.44 to 3.19 Å and 2 Si at 3.18 and 3.25 Å [1 more O at 3.66 Å]", "Si1 and Si2": "4 O at 1.60 to 1.66 Å [SiO₄ tetrahedron, angles 104 to 115°]", "O1 and O3": "1 Si at 1.64 Å and 3 Nd at 2.44 to 2.64 Å", "O2": "1 Si at 1.60 Å and 2 Nd at 2.35 and 2.48 Å", "O4 and O6": "1 Si at 1.61 to 1.62 Å and 3 Nd (2 at 2.42 to 2.53 and 1 at 2.89 to 3.19 Å)", "O5": "1 Si at 1.62 Å and 3 Nd (1 at 2.45, 1 at 2.63 and 1 at 2.86 Å)", "O7": "2 Si at 1.66 Å (124° apart) and 1 Nd at 2.63 Å"}, "shortest_distances_of_other_pairs_Å": {"Si–Si": 2.92, "Nd–Si": 3.14, "Nd–Nd": 3.82}, "lowest_mixture_of_other_formulas": [{"formula": "Nd2SiO5", "space_group": "P2_1/c", "share_of_atoms": 0.727, "formation_energy_eV_per_atom": -3.555, "structure_is_from": "the Materials Project"}, {"formula": "SiO2", "space_group": "P3_221", "share_of_atoms": 0.273, "formation_energy_eV_per_atom": -3.021, "structure_is_from": "the Materials Project"}], "energy_above_that_mixture_meV_per_atom": -36}, "measured": ["Measured at an unlisted temperature: a = 6.666 Å, b = 6.723 Å, c = 12.781 Å and β = 108.51° (Fleet and Liu, Journal of Solid State Chemistry 161, 166, 2001; COD 1526035). That crystal was made under high pressure. The relaxed volume is 0.6% larger. In the measured cell, the relaxed fractional coordinates put every atom within 0.02 Å of its measured place.", "Measured: density 5.01 g/cm³ (type G (pseudo-orthorhombic, P21/n), powder, 293 K, pycnometer).", "Measured: density 5.04 g/cm³ (type G (pseudo-orthorhombic, P21/n), powder, X-ray density).", "Measured on Nd2Si2O7 (P212121): volume 13.84 Å³/atom (diffraction)."], "notes_on_the_results": {"notes": ["Through its 8 O, Nd1 shares a face with 1 Nd, edges with 4 Nd and 2 Si, and corners with 4 Nd and 4 Si. Through its 10 O, Nd2 shares faces with 3 Nd, edges with 3 Nd and 3 Si, and corners with 2 Nd and 5 Si. Through its 4 O, Si1 shares edges with 2 Nd, and corners with 5 Nd and 1 Si (Si–O–Si 124°). Through its 4 O, Si2 shares edges with 3 Nd, and corners with 4 Nd and 1 Si (Si–O–Si 124°).", "Another structure of this formula, one from the Materials Project in space group P4_1, lies 1 meV per atom below the crystal, which counts as a tie, and its volume is about 2% larger.", "No moments survive from a start with parallel spins.", "The band gap is direct, at the zone-boundary point k = (0.5, 0, 0). Here k is in the reciprocal axes of the conventional cell."]}, "run_times": {"relaxation_and_ground_state": ["The learned potential PET-OMat, first guess at the structure, which DFT may not use (44 atoms): 13 s on 4 vCPUs (AMD EPYC).", "Our DFT code, r²SCAN single point, 2 runs (44 atoms): 39 s (24 k-points, spin-polarised) and 60 s (72 k-points) on 4 vCPUs (Intel Xeon).", "Our DFT code, r²SCAN relaxation (44 atoms, 24 k-points, 6 steps): 11 s on 16 vCPUs (AMD EPYC).", "Our DFT code, r²SCAN single point with band energies, 2 runs (44 atoms, 24 k-points): 19 s (bands at 5 k-points) and 56 s (bands at 36 k-points) on 4 vCPUs (Intel Xeon 6975P-C).", "Together these used 15 vCPU-minutes."]}}